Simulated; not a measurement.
{"material": "amorphous Ta₆₄La₂₂Hf₁₄ oxide", "family": "optical oxide films and glasses", "design": {"base": "Ta", "second": "Hf", "second_percent": 14, "third": "La", "third_percent": 22, "fourth": null, "fourth_percent": 0}, "nominal_atomic_percent": {"Hf": 4.36, "La": 6.85, "O": 68.85, "Ta": 19.94}, "method": "One cell of this glass, which learned potentials quenched from the melt and DFT then relaxed. One cell's values scatter about the glass's. Springs kept the hot anions from pairing. So fast a quench leaves more disorder than a real glass has, and the composition may really crystallise or unmix. VASP then calculated the cells in r²SCAN+rVV10 at one k-point, without spin. A cell counts as relaxed if no force is over 0.15 eV/Å. A learned potential proposes how the ions follow a strain or a field, and directions in which it slides are pinned. That can leave one cell's modulus a fifth too high. The moduli are Voigt's averages, an upper bound. Neighbours are counted within 1.32 times the cation's usual distance to its three nearest anions, and their means are over the cations. The mean bond length averages each kind of bond's median. The formation energy is from the elements' crystals and molecules, whose runs had their own cutoff and k-meshes, with no correction. The electrons' responses are plain r²SCAN's. The spectrum is of independent electrons on a finer mesh, with the empty bands raised by HSE06's shift. Tauc's line is fitted where α is 30,000 to 200,000 per cm, and no gap is given where it ends well below the cells' lowest transitions. The index is at 633 nm, from ε∞ in a finite field, with that spectrum's dispersion.", "check_against_measurements": {"summary": "Against measurements on dense films and bulk glasses of oxides and oxynitrides, this method's mean error, and its root-mean-square error in a change, were: density 1% low and 5% (45 cases); Young's modulus 18% low and 21% (29 cases); index 1% high and 3% (34 cases); dielectric constant κ 3% low and 37% (76 cases); Tauc gap 13% low and 23% (31 cases, and 1 with no value). Over amorphous materials of all sorts, they were 1% high and 2% for 50 bond lengths, and 1% high and 13% for 53 coordination numbers. No formation energy or thermal conductivity was compared.", "properties": {"density": {"bar": "met", "least_change_taken_as_resolved": "12%"}, "Young's modulus": {"bar": "missed, with an error in a change of 21% (23% among films), against a bar of 11% and 64% for predicting no change", "least_change_taken_as_resolved": "26%"}, "refractive index": {"bar": "missed, with an error in a change of 4.1% among films, against a bar of 3.5% and 19% for predicting no change", "least_change_taken_as_resolved": "7%"}, "dielectric constant κ": {"bar": "missed, with an error in a change of 37% (45% among films), against a bar of 15% and 90% for predicting no change", "least_change_taken_as_resolved": "57%"}, "Tauc gap": {"bar": "missed, with an error in a change of 23%, against a bar of 9% and 39% for predicting no change", "least_change_taken_as_resolved": "26%"}, "mean bond length": {"bar": "missed, with an error in a change of 2.7% among films, against a bar of 2% and 22% for predicting no change", "least_change_taken_as_resolved": "4%"}, "mean coordination number": {"bar": "missed, with an error in a change of 13% (15% among films), against a bar of 10% and 69% for predicting no change", "least_change_taken_as_resolved": "17%"}}}, "atoms_in_the_cell": {"Hf": 5, "La": 7, "O": 68, "Ta": 19}, "density_g_per_cm3": 7.815, "youngs_modulus_gpa": 93.712, "mean_coordination": 6.258, "mean_bond_length_angstrom": 2.135, "formation_energy_ev_per_atom": -3.319, "bulk_modulus_gpa": 80.037, "shear_modulus_gpa": 35.909, "failures": [], "structure_from_the_learned_potential": {"cubic_cell_side_angstrom": 11.232, "positions_angstrom": {"Hf": [[9.528, 6.902, 2.837], [2.607, 0.514, 6.955], [0.787, 1.656, 2.0], [3.017, 0.886, 10.711], [4.403, 9.139, 8.921]], "La": [[7.393, 9.69, 4.268], [0.088, 6.353, 10.804], [6.452, 5.099, 8.329], [8.061, 0.685, 9.846], [0.85, 9.615, 3.963], [9.327, 3.284, 5.161], [0.265, 2.601, 9.317]], "O": [[7.745, 7.352, 6.53], [3.19, 7.079, 4.194], [5.53, 6.058, 6.295], [2.052, 5.129, 2.72], [3.552, 7.908, 7.339], [2.381, 2.831, 2.09], [4.507, 10.75, 10.212], [5.029, 3.773, 1.882], [4.367, 1.675, 6.986], [4.276, 3.787, 5.204], [5.484, 10.207, 7.604], [9.554, 1.947, 11.138], [9.423, 10.025, 10.854], [7.436, 1.239, 7.682], [0.255, 4.844, 5.15], [6.826, 9.89, 10.818], [6.277, 1.246, 0.422], [5.483, 8.531, 5.118], [3.462, 10.795, 5.27], [2.778, 9.492, 2.675], [7.847, 10.609, 1.918], [1.955, 2.263, 6.34], [6.808, 3.008, 9.663], [10.894, 9.129, 7.971], [2.53, 9.908, 8.203], [5.642, 7.514, 9.293], [3.957, 2.831, 11.032], [0.2, 7.102, 3.577], [9.042, 7.125, 9.414], [6.529, 0.343, 5.181], [4.814, 8.787, 0.934], [10.221, 4.318, 10.45], [1.856, 0.584, 3.37], [1.19, 1.608, 0.075], [2.017, 10.312, 11.19], [3.392, 7.941, 10.379], [1.139, 6.807, 8.46], [2.319, 1.232, 8.866], [9.139, 9.598, 6.213], [10.154, 0.778, 8.365], [1.715, 4.634, 11.127], [1.17, 7.837, 1.014], [10.276, 6.628, 7.032], [7.6, 3.708, 1.012], [9.35, 8.04, 0.953], [5.997, 5.364, 3.885], [0.853, 10.773, 6.255], [9.856, 0.94, 5.429], [8.141, 9.313, 8.729], [9.788, 9.057, 3.23], [7.713, 4.603, 6.277], [3.93, 0.325, 1.337], [10.456, 2.886, 2.349], [1.274, 8.012, 5.797], [7.161, 2.873, 4.062], [8.944, 5.377, 4.126], [2.42, 5.442, 6.082], [5.474, 10.433, 2.877], [7.761, 7.457, 3.705], [9.944, 5.489, 1.467], [3.869, 6.115, 1.078], [6.956, 7.324, 0.339], [4.546, 1.718, 3.68], [4.442, 4.145, 8.065], [10.984, 11.071, 2.022], [1.662, 4.181, 8.111], [5.607, 5.119, 10.672], [10.429, 3.888, 7.39]], "Ta": [[5.488, 3.466, 3.73], [8.145, 8.456, 10.543], [3.752, 0.08, 3.463], [1.598, 6.009, 4.212], [7.318, 6.022, 5.044], [9.116, 8.073, 7.575], [5.946, 3.205, 0.048], [3.036, 4.277, 1.108], [4.312, 7.323, 5.714], [5.942, 0.615, 6.853], [2.674, 8.872, 0.837], [9.546, 9.997, 1.541], [3.219, 3.704, 6.777], [9.46, 3.618, 0.833], [0.413, 5.23, 7.047], [10.281, 11.045, 6.79], [1.415, 8.431, 7.575], [5.106, 6.984, 11.145], [5.646, 10.669, 0.96]]}}, "structure_relaxed_by_dft": {"cubic_cell_side_angstrom": 11.073, "positions_angstrom": {"Hf": [[9.455, 6.607, 2.775], [2.936, 0.604, 7.103], [0.618, 1.433, 1.974], [2.8, 0.958, 10.869], [4.712, 9.341, 8.846]], "La": [[7.229, 9.329, 4.114], [10.91, 6.152, 10.544], [6.527, 4.922, 8.267], [7.822, 0.754, 9.545], [0.625, 9.334, 3.937], [9.434, 3.297, 5.421], [0.421, 2.61, 9.066]], "O": [[7.661, 7.491, 6.045], [3.232, 6.744, 3.984], [5.445, 6.077, 6.107], [1.937, 4.624, 2.527], [3.724, 8.009, 7.441], [2.363, 2.341, 1.497], [4.335, 10.683, 10.323], [4.788, 3.632, 1.96], [4.259, 2.073, 6.441], [3.44, 4.007, 4.763], [5.084, 10.995, 7.629], [9.054, 1.575, 0.291], [9.064, 9.823, 10.454], [7.286, 2.007, 7.451], [0.472, 4.588, 5.226], [6.476, 9.762, 10.304], [6.164, 1.232, 0.499], [5.171, 8.489, 4.941], [3.49, 10.633, 5.34], [2.655, 9.182, 2.71], [7.567, 10.148, 1.68], [1.791, 2.245, 6.65], [6.951, 3.025, 9.761], [10.75, 9.122, 7.88], [2.69, 9.955, 8.381], [5.96, 7.501, 9.211], [4.014, 2.913, 10.77], [0.33, 6.782, 3.586], [8.831, 7.003, 8.964], [7.103, 10.93, 5.686], [4.783, 8.571, 1.114], [9.881, 3.949, 10.326], [1.663, 0.416, 3.393], [0.771, 1.351, 11.032], [1.887, 10.096, 0.08], [3.608, 7.974, 10.161], [1.118, 6.947, 8.355], [2.576, 1.437, 8.952], [9.448, 9.472, 5.764], [9.887, 0.93, 8.144], [1.528, 4.414, 10.786], [1.211, 7.493, 0.832], [10.275, 6.781, 6.553], [7.421, 3.653, 1.394], [9.341, 7.79, 0.637], [5.987, 4.922, 3.856], [1.127, 10.636, 6.49], [10.12, 1.015, 5.258], [7.902, 9.261, 8.256], [9.581, 8.706, 3.004], [7.703, 4.637, 6.278], [3.822, 0.197, 1.46], [10.31, 2.774, 2.452], [1.776, 8.179, 5.761], [6.374, 2.423, 4.794], [8.928, 5.194, 4.137], [2.437, 5.673, 6.144], [5.425, 10.384, 2.961], [7.552, 7.088, 3.39], [9.838, 5.257, 1.416], [3.703, 5.965, 0.876], [6.928, 7.303, 0.432], [4.117, 1.606, 3.65], [4.454, 4.189, 7.88], [10.731, 10.712, 1.926], [1.752, 4.352, 8.096], [5.695, 5.086, 10.601], [10.318, 4.209, 7.514]], "Ta": [[4.938, 3.293, 3.83], [7.847, 8.257, 10.099], [3.578, 10.892, 3.501], [1.758, 5.598, 4.07], [7.181, 5.876, 4.904], [9.028, 8.118, 7.186], [5.917, 3.188, 0.226], [2.905, 4.136, 0.886], [4.071, 7.287, 5.692], [6.087, 1.21, 6.358], [2.65, 8.628, 0.814], [9.326, 9.673, 1.281], [3.077, 3.739, 6.752], [9.226, 3.336, 0.926], [0.534, 5.47, 7.01], [10.347, 10.953, 6.68], [1.584, 8.636, 7.55], [5.105, 6.917, 11.0], [5.536, 10.495, 0.947]]}}, "run_times": ["melt and quench on the learned potential PET-MAD-S 1.6 (with VASP's single points, to correct its pressure), 6 runs (96 to 103 atoms): 8,131 to 13,511 s each on 4 vCPUs (AMD EPYC).", "r²SCAN+rVV10 relaxation in VASP, 6 runs (96 to 103 atoms): 2,037 to 11,901 s each on 16 vCPUs (AMD EPYC, Intel Xeon).", "r²SCAN response to a field in VASP, 4 runs (96 to 103 atoms): 1,927 to 4,122 s each on 16 vCPUs (AMD EPYC, Intel Xeon).", "r²SCAN+rVV10 force constants in VASP, 4 runs (96 to 103 atoms): 960 to 1,622 s each on 16 vCPUs (AMD EPYC, Intel Xeon).", "r²SCAN+rVV10 elastic constants in VASP, 6 runs (96 to 103 atoms): 1,303 to 3,896 s each on 16 vCPUs (AMD EPYC, Intel Xeon).", "HSE06 levels in VASP, 4 runs (96 to 103 atoms): 327 to 569 s each on 16 vCPUs (AMD EPYC, Intel Xeon).", "r²SCAN optical spectrum in VASP, 4 runs (96 to 103 atoms): 979 to 1,343 s each on 16 vCPUs (AMD EPYC).", "a step, with no result: 8,186 s on 16 vCPUs (AMD EPYC)."]}